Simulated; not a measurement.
{"formula": "WP2O7", "space_group": "Pa-3", "property": "orbital make-up of the electronic states", "method": {"name": "r²SCAN+U (U = 3 eV on W), with Löwdin's projections of the states", "program": "our DFT code", "known_error": "In our tests on eleven compounds of Cr to Ni, VASP's U, which acts on other orbitals than our DFT code's, gave the d states 1 to 9 points more of the valence edge, in one made the lowest empty state another band's, and moved the d states' centre up by up to 0.4 eV and the anion's p down by up to 0.6 in the five where those were compared, while another choice of orbitals often changes a share by 10 to 60% of itself."}, "notes": ["Our DFT code projects the states on free atoms' orbitals, made orthogonal by Löwdin's method, and our own script averages over energy, so counts and shares are approximate.", "A shell's centre is the mean energy of the middle 80% of its filled states, over all its element's atoms, and its marks are the means around their 10% and 90% points. Its count includes its share of the bonds, so a formally empty shell has one too.", "What a shell has below the lowest energy that is counted, as in the 2s bands of N, O and F, is left out, so its count can be short.", "Energies are from the valence-band top, and states are counted down to −12 eV. A shell may have gaps between its marks, so its centre is a mean and needn't be a level. Weight in a distant band can pull a mark far out, and the centre too.", "The U lowers the filled states of the shell that it acts on and raises the empty ones, so these figures depend on its size.", "The shares of the highest filled and the lowest empty state are means over any states that are degenerate with them. Those within 0.3 eV can differ, since a flatter band nearby can outweigh that state.", "The rest of the states lies in shells that aren't named, such as most elements' outer s, or in no orbital, as between the atoms. Most metals' empty p shells aren't projected on, so their neighbours' counts and shares take in part of that weight.", "These states are calculated without spin–orbit coupling, which would split W 5d.", "The remaining notes are on the crystal's structure and ground state.", "A real form can lie above another if it is made at high pressure or temperature. DFT can also misrank two forms, as r²SCAN puts rutile above anatase, and hcp Co above bcc.", "The gap in r²SCAN+U may be too narrow, but a U on Mo or W can also open a gap in a crystal that is really a metal.", "The magnetic orders were compared without spin–orbit coupling, which is strong on W, and can change which is lowest.", "r²SCAN+U can choose the wrong magnetic order, or give one to a crystal that really has none."], "caution": "The crystal's structure or ground state is in some doubt; see the notes after the results.", "values": {"filled_shells": {"W 5d": {"electrons_per_atom": 3.5, "centre_eV": -4.29, "lower_mark_eV": -9.1, "upper_mark_eV": -0.1}, "P 3p": {"electrons_per_atom": 0.9, "centre_eV": -7.17, "lower_mark_eV": -9.4, "upper_mark_eV": -3.8}, "O 2p": {"electrons_per_atom": 4.9, "centre_eV": -4.98, "lower_mark_eV": -8.7, "upper_mark_eV": -2.6}}, "shares_within_0.3_eV_of_the_valence_band_top_percent": {"W 5d": 56, "O 2p": 38, "P 3p": 3, "the rest": 3}, "shares_within_0.3_eV_of_the_conduction_band_bottom_percent": {"W 5d": 74, "O 2p": 18, "P 3p": 4, "the rest": 5}, "shares_of_the_highest_filled_state_percent": {"W 5d": 54, "O 2p": 41, "P 3p": 1, "the rest": 3}, "shares_of_the_lowest_empty_state_percent": {"W 5d": 76, "O 2p": 14, "P 3p": 5, "the rest": 6}}, "structure": {"cell": {"a": 8.292}, "sites": [["W", "4a", 0, 0, 0], ["P", "8c", 0.39, 0.39, 0.39], ["O", "4b", 0.5, 0.5, 0.5], ["O", "24d", 0.0547, 0.7183, 0.4094]], "relaxed_in": "r²SCAN+U (U = 3 eV on W)", "starting_structure": "a calculated one from the Materials Project"}, "ground_state": {"method": "r²SCAN+U", "program": "our DFT code", "energy_above_hull_meV_per_atom": 38, "magnetic_order": "antiferromagnetic"}, "notes_on_the_results": {"notes": ["The remaining notes are on the crystal's structure and ground state.", "The crystal lies 38 meV per atom above another structure of this formula, one from the Materials Project in space group P2_1.", "The electrons with a U may settle in several states, and this is the lowest that a search found in this cell."]}, "run_times": {"this_property": ["Our DFT code, r²SCAN+U single point with density of states (40 atoms, 3×3×3 k-mesh, 7×7×7 k-mesh for the density of states, spin-polarised): 2.7 min on 16 vCPUs (AMD EPYC)."]}}